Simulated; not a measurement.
{"material": "amorphous SiO₂/largely crystalline HfO₂ with an oxide layer of Mg, at 3.6×10¹⁴ cations/cm²", "family": "thinner and thicker dipole layers between amorphous silica and largely crystalline hafnia", "design": {"dopant": "Mg", "codopant": null, "share": 50, "cations": 4}, "added_cations_1e14_per_cm2": {"Mg": 3.63}, "method": "Learned potentials made this structure. NEP89 quenched the two films, and PET-MAD relaxed them, and then, with every mass set to 25 u, melted the middle of the stack at 5000 K, held it at 3200 K for 4.5 ps, cooled it to 1400 K in 9 ps and then to 100 K, and relaxed it. r²SCAN at 500 eV (PAW, Γ point, dipole correction) then relaxed it for up to 12 steps, towards 0.12 eV/Å. Atoms tagged 0 stayed where the potentials put them, and those tagged 2 moved as one body. The undoped stacks' and crystalline oxides' values were calculated beforehand in the DFT code, with the same PAW files. A threshold shift is the vacuum step of a blank, which is the same stack with a layer of HfO₂, less this stack's. The blank's layer has as many cations as this one. What HSE06 adds to the blank is taken from a blank with eight. No cell was tested for whether bonds still join the silica to the hafnia.", "check_against_measurements": "At this dose the method failed its check. With La, Al and Y, mean shifts from the blank were 0.165 V off, where predicting no shift gives 0.166, though the three came out in the measured order. From the stack with no layer, which wasn't the check's zero, they were 0.05 V off. The measured values were interpolated or scaled from other doses, and the other elements and quantities are unchecked at this one. Measured with Mg alone, in other stacks: −0.2 V (Ritzenthaler et al., ICICDT 2015) and −0.5 V (Sato et al., VLSI Symposium 2008), both at unknown doses.", "limits": "There is no silicon channel, gate metal or fixed charge, and the layer was put at the interface by hand. The potentials have no explicit long-range electrostatics. PET-MAD's energies favour large dipoles more than r²SCAN's do, so it probably exaggerates differences between layers. The slab's free faces can set its gap. The melt's height is fixed by an assumed volume for each oxide, which the added thickness mostly repeats.", "note": "This is one small glass. Its step scatters from glass to glass by 0.6 to 1.2 V, depending on the layer, so only the mean of many is a prediction. A state's shares are as the DFT code divides it among the atoms, and another division would give other shares.", "zero_of_the_shifts": "The blank only adds HfO₂ to HfO₂, which should shift nothing, yet its vacuum step lies 0.21 ± 0.05 V from that of the stack with no layer, for an unknown cause. So the zero of these shifts is unsure by about that much, and those from the blank were mostly more negative than the measured ones.", "threshold_shift_of_all_cells_V": {"mean": -0.235, "standard_error": 0.078, "cells": 127, "mean_from_the_stack_with_no_layer": -0.021}, "r2SCAN": {"vacuum_step_hafnia_less_silica_eV": -0.268, "slab_gap_eV": 3.814, "highest_filled_state_shares": {"O": 0.96, "Si": 0.0, "Hf": 0.04, "Mg": 0.0}, "lowest_empty_state_shares": {"O": 0.6, "Si": 0.12, "Hf": 0.16, "Mg": 0.11}, "threshold_shift_V": -1.6, "largest_force_left_eV_per_angstrom": 0.107, "dopants": {"Mg": {"effective_coordination_number": 3.67, "oxygen_bond_angstrom": 2.009, "share_of_its_oxygens_on_Si": 0.54, "share_of_its_oxygens_on_Hf": 0.54}}, "Si_O_Si_bridges": 44, "oxygens_on_one_Si": 8, "O_O_bonds": 0}, "structure_from_the_learned_potentials": {"cell_angstrom": [10.5, 10.5, 27.0], "elements": "O O O O Si O O Si Si Si O O Si O O O O Si Si O O O O O Si Si O Si O O O O O Si Si Si O Si Si Si Si O O O O O O Si O O O O O O O O O O Si Si Si O O Si O O Si O O O Si O O O Hf O O Hf O O O Hf O O Hf O Hf Hf O O O O Hf Hf Hf O O O Hf Hf O O O O O O O Hf Hf Hf Hf O O Hf Hf O O O O Hf O O Hf Hf O Hf O Hf O O O Hf O O O O O O Hf O O O O O Mg Mg O O Mg Mg O O", "tags": "01001011111001110110111010011010100000000111001001101010000100000110111021211212122221222112111221122222221111111222111112112112121212122222121111111111", "positions_angstrom": [[6.782, 2.084, 7.277], [10.107, 8.125, 10.289], [2.41, 1.189, 8.074], [6.141, 0.869, 5.037], [0.798, 4.618, 11.513], [6.708, 7.78, 6.305], [5.234, 6.794, 12.343], [1.444, 0.015, 12.089], [9.458, 4.655, 9.218], [7.148, 9.109, 11.793], [1.994, 3.489, 11.768], [4.824, 8.987, 5.158], [7.979, 6.825, 6.724], [4.417, 1.926, 11.606], [4.94, 5.774, 9.902], [1.324, 6.187, 11.272], [10.348, 5.186, 7.959], [2.593, 0.265, 9.382], [8.704, 7.494, 9.671], [9.706, 1.882, 7.679], [1.848, 0.792, 10.707], [7.27, 8.329, 13.134], [8.827, 5.94, 10.058], [5.014, 4.557, 7.474], [5.133, 0.727, 10.78], [10.426, 5.354, 6.343], [1.465, 5.712, 5.892], [9.172, 1.018, 11.61], [2.151, 9.26, 9.078], [2.702, 5.34, 8.169], [8.275, 3.661, 8.975], [10.083, 3.88, 5.787], [0.004, 0.63, 12.489], [9.359, 0.531, 8.514], [7.016, 2.098, 5.664], [4.957, 0.007, 5.765], [5.346, 5.989, 5.215], [6.513, 0.741, 8.134], [1.21, 9.049, 7.797], [5.143, 7.518, 5.825], [9.977, 2.309, 6.133], [7.452, 8.265, 10.419], [1.624, 8.865, 11.839], [10.176, 7.441, 12.885], [9.336, 6.486, 5.848], [7.905, 10.429, 8.152], [4.127, 0.048, 9.767], [2.366, 6.455, 7.042], [0.948, 1.643, 5.798], [5.605, 9.945, 11.704], [6.284, 1.3, 9.731], [7.331, 5.355, 6.913], [3.809, 2.29, 15.589], [8.602, 1.874, 5.324], [3.782, 3.539, 9.687], [1.222, 7.476, 7.588], [6.362, 3.542, 5.264], [3.753, 7.246, 6.688], [2.174, 0.802, 6.478], [5.368, 5.446, 11.482], [5.979, 4.816, 6.194], [10.334, 9.829, 8.073], [5.356, 10.391, 7.363], [4.13, 4.898, 8.79], [1.809, 9.721, 6.45], [4.206, 4.479, 12.18], [3.533, 3.313, 11.284], [3.577, 0.885, 5.658], [9.554, 0.932, 10.044], [6.682, 4.507, 11.589], [0.531, 7.611, 11.549], [8.545, 7.534, 8.043], [7.645, 5.646, 20.136], [1.519, 3.342, 14.949], [2.393, 6.765, 20.433], [1.526, 9.07, 17.413], [0.098, 4.033, 10.203], [9.395, 1.513, 20.434], [9.074, 9.625, 17.681], [7.643, 8.172, 19.944], [10.252, 4.671, 12.74], [4.143, 4.181, 21.533], [4.135, 2.925, 19.95], [5.894, 8.138, 21.896], [2.393, 1.516, 20.434], [4.917, 5.675, 15.331], [5.895, 6.764, 20.428], [4.143, 9.43, 21.531], [2.396, 5.331, 21.963], [9.159, 3.9, 14.944], [2.382, 5.839, 16.08], [0.64, 8.171, 19.947], [7.746, 7.898, 17.8], [4.056, 2.07, 17.609], [4.3, 6.155, 17.365], [5.897, 5.33, 21.957], [0.642, 2.922, 19.952], [6.454, 9.505, 17.932], [5.667, 9.571, 15.957], [5.894, 1.514, 20.433], [9.394, 2.886, 21.905], [2.391, 8.138, 21.902], [5.894, 0.078, 21.96], [2.395, 0.08, 21.961], [4.143, 0.399, 20.141], [7.643, 2.922, 19.949], [4.293, 8.097, 16.81], [9.632, 6.02, 14.168], [7.604, 0.691, 17.697], [0.744, 6.366, 17.388], [3.337, 9.151, 18.11], [7.706, 5.762, 13.883], [6.986, 0.582, 15.862], [0.643, 9.427, 21.532], [7.644, 9.426, 21.53], [9.394, 0.076, 21.961], [5.9, 1.693, 18.295], [0.617, 1.073, 16.008], [4.892, 8.742, 14.314], [10.409, 3.076, 16.156], [9.396, 6.842, 18.306], [7.644, 0.397, 20.143], [3.3, 4.288, 15.324], [6.144, 7.001, 14.187], [9.393, 8.135, 21.899], [0.373, 0.148, 17.728], [0.39, 4.459, 17.396], [7.645, 4.18, 21.529], [6.041, 6.649, 18.276], [9.393, 5.329, 21.959], [2.599, 6.882, 18.361], [0.644, 4.178, 21.536], [2.328, 1.194, 18.322], [5.893, 2.889, 21.901], [2.558, 0.217, 13.245], [0.644, 0.395, 20.142], [0.646, 5.644, 20.143], [2.392, 2.889, 21.906], [9.396, 6.763, 20.43], [4.135, 8.174, 19.947], [9.417, 1.692, 18.014], [4.143, 5.648, 20.142], [4.14, 0.075, 16.902], [8.104, 10.371, 11.854], [7.295, 3.087, 10.413], [8.163, 3.949, 13.064], [10.27, 6.873, 15.769], [8.428, 2.399, 11.925], [3.881, 9.187, 12.812], [2.198, 1.395, 14.831], [3.914, 4.116, 17.3], [6.971, 7.893, 15.906]]}, "structure_after_r2SCAN": {"cell_angstrom": [10.5, 10.5, 27.0], "elements": "O O O O Si O O Si Si Si O O Si O O O O Si Si O O O O O Si Si O Si O O O O O Si Si Si O Si Si Si Si O O O O O O Si O O O O O O O O O O Si Si Si O O Si O O Si O O O Si O O O Hf O O Hf O O O Hf O O Hf O Hf Hf O O O O Hf Hf Hf O O O Hf Hf O O O O O O O Hf Hf Hf Hf O O Hf Hf O O O O Hf O O Hf Hf O Hf O Hf O O O Hf O O O O O O Hf O O O O O Mg Mg O O Mg Mg O O", "tags": "01001011111001110110111010011010100000000111001001101010000100000110111021211212122221222112111221122222221111111222111112112112121212122222121111111111", "positions_angstrom": [[6.782, 2.084, 7.277], [10.181, 8.099, 10.249], [2.41, 1.189, 8.074], [6.141, 0.869, 5.037], [0.851, 4.606, 11.491], [6.708, 7.78, 6.305], [5.281, 6.795, 12.344], [1.491, -0.014, 12.093], [9.479, 4.648, 9.227], [7.187, 9.131, 11.755], [2.035, 3.47, 11.742], [4.824, 8.987, 5.158], [7.979, 6.825, 6.724], [4.454, 1.92, 11.595], [4.934, 5.781, 9.901], [1.402, 6.166, 11.237], [10.348, 5.186, 7.959], [2.607, 0.263, 9.38], [8.756, 7.491, 9.664], [9.706, 1.882, 7.679], [1.874, 0.778, 10.712], [7.38, 8.325, 13.068], [8.854, 5.939, 10.059], [5.014, 4.557, 7.474], [5.154, 0.709, 10.771], [10.426, 5.354, 6.343], [1.465, 5.712, 5.892], [9.217, 1.019, 11.612], [2.171, 9.26, 9.061], [2.702, 5.34, 8.169], [8.293, 3.658, 8.986], [10.083, 3.88, 5.787], [0.031, 0.56, 12.478], [9.359, 0.531, 8.514], [7.016, 2.098, 5.664], [4.957, 0.007, 5.765], [5.346, 5.989, 5.215], [6.513, 0.741, 8.134], [1.21, 9.049, 7.797], [5.143, 7.518, 5.825], [9.977, 2.309, 6.133], [7.521, 8.302, 10.381], [1.695, 8.84, 11.817], [10.236, 7.427, 12.838], [9.336, 6.486, 5.848], [7.905, 10.429, 8.152], [4.145, 0.061, 9.743], [2.366, 6.455, 7.042], [0.948, 1.643, 5.798], [5.624, 9.908, 11.657], [6.3, 1.294, 9.726], [7.331, 5.355, 6.913], [3.946, 2.395, 15.506], [8.602, 1.874, 5.324], [3.807, 3.532, 9.675], [1.222, 7.476, 7.588], [6.362, 3.542, 5.264], [3.753, 7.246, 6.688], [2.174, 0.802, 6.478], [5.399, 5.45, 11.478], [5.979, 4.816, 6.194], [10.334, 9.829, 8.073], [5.356, 10.391, 7.363], [4.13, 4.898, 8.79], [1.809, 9.721, 6.45], [4.238, 4.475, 12.169], [3.573, 3.305, 11.273], [3.577, 0.885, 5.658], [9.578, 0.924, 10.04], [6.708, 4.508, 11.576], [0.602, 7.586, 11.516], [8.545, 7.534, 8.043], [7.79, 5.798, 20.052], [1.632, 3.452, 14.923], [2.538, 6.917, 20.349], [1.668, 9.183, 17.302], [0.143, 4.031, 10.18], [9.54, 1.665, 20.35], [9.208, 9.757, 17.616], [7.788, 8.324, 19.86], [10.316, 4.68, 12.716], [4.288, 4.333, 21.449], [4.28, 3.077, 19.866], [6.039, 8.29, 21.812], [2.538, 1.668, 20.35], [5.05, 5.752, 15.32], [6.041, 6.916, 20.344], [4.288, 9.582, 21.446], [2.541, 5.483, 21.878], [9.27, 3.97, 14.953], [2.515, 5.981, 16.001], [0.786, 8.323, 19.862], [7.889, 8.021, 17.722], [4.199, 2.177, 17.528], [4.436, 6.25, 17.335], [6.042, 5.481, 21.872], [0.787, 3.074, 19.867], [6.599, 9.632, 17.837], [5.814, 9.676, 15.879], [6.04, 1.666, 20.348], [9.54, 3.038, 21.82], [2.536, 8.29, 21.818], [6.039, 0.23, 21.875], [2.54, 0.232, 21.876], [4.288, 0.551, 20.056], [7.788, 3.074, 19.864], [4.457, 8.197, 16.76], [9.709, 6.028, 14.161], [7.746, 0.814, 17.606], [0.884, 6.491, 17.306], [3.471, 9.264, 18.019], [7.776, 5.778, 13.866], [7.132, 0.691, 15.772], [0.789, 9.579, 21.447], [7.79, 9.578, 21.445], [9.54, 0.228, 21.877], [6.049, 1.826, 18.204], [0.767, 1.167, 15.956], [5.017, 8.804, 14.261], [10.528, 3.156, 16.166], [9.542, 6.978, 18.226], [7.79, 0.549, 20.058], [3.412, 4.394, 15.279], [6.249, 7.047, 14.176], [9.538, 8.287, 21.815], [0.519, 0.244, 17.672], [0.543, 4.584, 17.337], [7.791, 4.332, 21.445], [6.186, 6.774, 18.204], [9.538, 5.481, 21.874], [2.737, 7.016, 18.284], [0.79, 4.33, 21.451], [2.472, 1.3, 18.238], [6.038, 3.041, 21.816], [2.612, 0.201, 13.237], [0.79, 0.547, 20.057], [0.791, 5.796, 20.058], [2.538, 3.041, 21.822], [9.541, 6.915, 20.345], [4.28, 8.326, 19.862], [9.571, 1.834, 17.909], [4.288, 5.8, 20.057], [4.291, 0.184, 16.816], [8.072, 10.443, 11.835], [7.346, 3.076, 10.448], [8.249, 3.96, 13.084], [10.389, 6.962, 15.692], [8.529, 2.427, 11.933], [3.886, 9.106, 12.809], [2.322, 1.494, 14.778], [3.986, 4.215, 17.245], [7.122, 7.991, 15.827]]}, "run_times": ["melt and quench of 2 cells with the learned potential PET-MAD, 64 runs (152 atoms): 2,771 to 5,399 s each on 4 vCPUs (AMD EPYC, Intel Xeon).", "r²SCAN relaxation, 128 runs (152 atoms): 72 to 537 s each on 16 vCPUs (AMD EPYC, Intel Xeon).", "HSE06 single point, 4 runs (152 atoms): 340 to 747 s each on 16 vCPUs (AMD EPYC, Intel Xeon)."]}